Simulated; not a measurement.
{"series": "Guests put into the same voids of amorphous Ti₄₂Si₈N₅₀, in which only the guest changes", "guest": "Pd", "host": "amorphous Ti₄₂Si₈N₅₀", "what": "One extra Pd atom, put in turn into each cell's roomiest void and the roomiest that lies 4.5 Å or more from that, and the lowest way that was found out of the place in which it comes to rest. That can be the site of a host atom, which it has pushed away. These are single hops, often uphill or with neighbours moving too, and not a path across the film.", "method": "Plane-wave PAW DFT in our DFT code, in neutral cells at the host's own lattice, with a Gaussian smearing of 0.1 eV and no vibrational terms. r²SCAN relaxed the atoms to about 0.025 eV/Å, and ran climbing-image elastic bands to 0.06, at the one k-point (¼, ¼, ¼) and without the program's default test that a top has only one unstable direction. Its energies are single points with a search for lower electronic states, on a shifted 2×2×2 mesh, with a smooth cutoff centred on 510 eV, and are extrapolated to no smearing. PBEsol and RPBE have the same structures, scaled to the host's volume in that functional, with no relaxation or search of their own, so a very low barrier can come out negative. They start from r²SCAN's state, or for a foreign guest from V to Ni afresh, with a moment on it.", "search": "The learned potential PET-MAD-S 1.6 let the guest fall, up to six times, to any lower state that it found within 2 Å or behind a barrier under 0.3 eV. It then pulled it in up to 16 directions until it rested in a well 2 Å or more away, and relaxed up to six of those paths. r²SCAN ran up to four of the lowest. From r²SCAN's start, another learned potential then made bands to up to 32 points around the guest, and r²SCAN ran up to three of the lowest. Where r²SCAN met a lower start, both searches proposed again from there, for up to six rounds in all. r²SCAN's lowest band from the last start that moves the guest 1.8 Å or more is given, with any that ends in a well preferred. In 1 of the voids a like guest's result pointed to a much lower path or site, so its path, or its whole structure with this guest in its place, was tried too, with more rounds from any lower start. ", "definitions": "The solution energy is the cell's with the guest, less the host's and that of an atom of the guest's element. Where the host relaxed to a lower state once the guest was taken out, that state is the reference (host_settled_by_eV). The barrier is the path's top over its start, and the top over the element is the sum of those two. Any settling of the glass along the path counts in its top and end. Where the guest's resting place includes the chief moves of a still lower state, which the same cell reached once a guest was taken out in another run, that one is the reference (host_settled_in_another_run_by_eV). An element's reference is its crystal, relaxed in each functional: face-centred cubic Pd (μB an atom: 0.4 in r²SCAN, 0.2 in PBEsol, 0.4 in RPBE, though the real metal is no magnet). A rate is (kT/h) exp(−barrier/kT), with that prefactor assumed, for a guest that is already at the start. It ignores the hop back, and so is no rate of diffusion. Neighbours lie within 0.45 Å of the sum of the two covalent radii. Charges and volumes are Bader's, and are null where the program warned of unstable basins at or beside the guest, and for Be, whose charges proved erratic. Moments are Hirshfeld's, and in a host that is otherwise no magnet a small one on the cell alone may be an artefact. atoms_near lists those within 3.6 Å of the guest, by their x, y and z from it in Å. band is at the one k-point, and gives each image's distance of the guest from its start in Å, and its energy in eV. Of the other bands, an unfinished one was usually stopped as too high, so its top is no saddle, and one to no well ends under 0.05 eV below its top. band's_warnings are the program's own codes. estimated_change_at_a_relaxed_volume_eV comes from the pressures and the bulk modulus, and isn't included in any value.", "lab_check": "This missed its check. It rests on three loose measurements of Cu's activation energy, with a mark of 25% on average. The last probably includes the energy of solution, and our mean top over the element is 58% under it. We found no value that we could use for amorphous Ta–N, Ta–Si–N, Ti–Si–N, W–N or a carbide. In 32 scored cases in metallic glasses the same barrier was on average 53% off, and too low in all. So these single hops' barriers and rates shouldn't be taken for those of long-range diffusion. No solution energy was checked.", "known_errors": "Sites differ, so in nitrides and carbides a case's mean solution energy has a standard error of about 0.24 eV (34% of its typical size), and its mean barrier one of 0.23 eV (18%). In other hosts those are 0.16 eV (26%) and 0.18 eV (16%). A missed path leaves a barrier too high, and a missed site leaves a solution energy too high and usually its barrier too low. A settling of the glass that no run exposed counts as binding, and leaves a solution energy too low. The later rounds of the search lowered the first round's top by over 0.1 eV in 161 of 791 voids. In 5% of hops the motion across the top is chiefly the host's, so the barrier of the guest's own step may differ. In 15 cases, a search twice as hard from another seed moved 90 solution energies by a mean of 0.24 eV (31% of their mean size): 22 down and 14 up by over 0.1 eV, and at worst by 2.0. It moved 88 barriers by a mean of 0.29 eV (22% of their mean size): 22 down and 24 up by over 0.1 eV, and at worst by 2.5. It moved those 15 cases' mean barriers by a mean of 0.16 eV (12% of their mean size). Going from the one k-point to the mesh moved 1309 barriers of voids and vacancies by a mean of 0.05 eV (5% of their mean size), and a 3×3×3 mesh then moved 16 voids' barriers by a mean of 0.02 eV (1% of their mean size). VASP's r²SCAN, on the same structures, differed from 23 barriers by a mean of 0.005 eV (0.5% of their mean size). The test of a top's order left 13 voids' barriers unchanged, 12 of them in metallic glasses. Three more, in trial cells of nitrides, gave no comparison, as the repeat found a lower start. No larger cell was tried.", "the_host": {"cells": "3 periodic cells with no surface, chosen from four or five for a low energy and no strong Bragg peak, though so small a cell can be partly ordered or demixed. Learned potentials quenched them from the melt (NEP89, under 1 GPa, at about 100 and 400 K/ps; PET-MAD-S 1.6 at about 200 K/ps), with springs to keep hot anions from pairing. The learned PET-MAD-S 1.6 annealed each briefly and kept whichever of 560 or more local disturbances, swaps of unlike atoms among them, lowered it, and r²SCAN relaxed it to about zero stress. Such a glass can still settle further, and a deposited film can be more porous, less pure or crystalline.", "atoms_in_a_cell": {"N": 60, "Si": 10, "Ti": 50}, "in_r²SCAN_without_spin": {"density_g_cm3": 4.37, "one_cell's_rough_bulk_modulus_GPa": 180, "states_at_the_Fermi_level_per_eV_and_atom": 0.34, "mean_Bader_charges_e": {"N": -1.82, "Si": 1.97, "Ti": 1.79}}}, "over_the_voids": {"solution_energy_eV": {"count": 6, "mean": {"PBEsol": -0.24, "RPBE": 0.1}, "r²SCAN's_range": [-1.21, 1.06], "r²SCAN's_standard_error": 0.37, "methods'_agreement_beyond_0.05_eV": {"on_each_member's_sign": {"agree": 4, "disagree": 1, "too_close_to_tell": 1}, "on_each_pair's_order": {"agree": 14, "disagree": 0, "too_close_to_tell": 1}}}, "barrier_eV": {"count": 6, "mean": {"r²SCAN": 1.27, "PBEsol": 1.07, "RPBE": 1.09}, "r²SCAN's_range": [0.98, 1.66], "r²SCAN's_standard_error": 0.11, "methods'_agreement_beyond_0.05_eV": {"on_each_member's_sign": {"agree": 6, "disagree": 0}, "on_each_pair's_order": {"agree": 12, "disagree": 0, "too_close_to_tell": 3}}}, "top_over_the_element_eV": {"count": 6, "mean": {"PBEsol": 0.83, "RPBE": 1.19}, "r²SCAN's_range": [-0.04, 2.04], "r²SCAN's_standard_error": 0.35, "methods'_agreement_beyond_0.05_eV": {"on_each_member's_sign": {"agree": 5, "disagree": 1}, "on_each_pair's_order": {"agree": 14, "disagree": 1}}}}, "voids": [{"cell": 1, "solution_energy_eV": {"r²SCAN": 1.06, "PBEsol": 0.89, "RPBE": 1.13}, "barrier_eV": {"r²SCAN": 0.98, "PBEsol": 0.83}, "top_over_the_element_eV": {"r²SCAN": 2.04, "PBEsol": 1.73, "RPBE": 2.05}, "end_over_start_eV": {"r²SCAN": -0.12, "PBEsol": -0.22, "RPBE": -0.12}, "log10_of_the_hop's_rate_per_s": {"100 °C": {"r²SCAN": -0.4, "PBEsol": 1.6, "RPBE": 0.6, "spread": 2.0}, "400 °C": {"r²SCAN": 5.8, "PBEsol": 6.9, "RPBE": 6.3, "spread": 1.1}}, "in_r²SCAN": {"start's_distance_from_the_void_Å": 1.0, "at_the_start": {"neighbours": {"N": {"count": 2, "shortest_Å": 2.17, "mean_Å": 2.19}, "Ti": {"count": 6, "shortest_Å": 2.52, "mean_Å": 2.94}}, "charge_e": 0.05, "volume_Å³": 18.0, "moment_μB": 0.0, "atoms_near": "N -1.24 -1.49 0.97; N -0.54 2.00 -0.76; Ti -1.73 0.86 1.62; Ti -0.53 -2.56 -0.68; N 0.97 -1.77 -1.80; N 2.30 0.91 -1.20; N -1.72 -0.81 -2.14; N 0.02 1.33 2.55; Ti -2.15 1.28 -1.45; Ti -2.79 -1.22 -0.36; Ti 1.19 2.83 -0.55; Si 2.25 -0.57 -2.10; Si 1.37 0.38 2.93; Ti 0.07 -2.58 2.11; N 2.76 0.48 1.87; N -3.33 0.68 0.09; Si 3.25 1.06 0.30; N 1.34 -1.36 2.99; Ti -0.18 -0.92 -3.44"}, "host_atoms_displaced_over_1_Å_at_the_start": {}, "rise_in_the_cell's_pressure_on_insertion_GPa": 1.08, "estimated_change_at_a_relaxed_volume_eV": {"solution_energy": -0.03, "barrier": -0.01}, "at_the_top": {"neighbours": {"N": {"count": 3, "shortest_Å": 2.06, "mean_Å": 2.23}, "Si": {"count": 1, "shortest_Å": 2.58, "mean_Å": 2.58}, "Ti": {"count": 4, "shortest_Å": 2.55, "mean_Å": 2.76}}, "charge_e": -0.07, "volume_Å³": 18.9, "moment_μB": 0.0, "cell's_moment_μB": 0.2, "atoms_near": "N -0.86 1.09 1.52; N 2.18 0.07 0.43; N -1.80 -1.58 -0.36; Ti -2.43 0.70 0.33; Ti -0.32 -1.75 -1.85; Si 2.09 -1.42 -0.51; Ti 0.96 2.08 1.24; N 0.84 -2.65 -0.17; N -0.38 -0.12 -2.98; N 1.89 -1.31 -2.21; Ti -0.72 -3.07 1.07; Ti 2.90 1.53 -1.09; N 1.39 3.14 -0.36; Si 1.36 -0.08 -3.22"}, "moving_most_across_the_top": "the guest", "at_the_end": {"neighbours": {"N": {"count": 2, "shortest_Å": 2.18, "mean_Å": 2.19}, "Si": {"count": 1, "shortest_Å": 2.92, "mean_Å": 2.92}, "Ti": {"count": 7, "shortest_Å": 2.52, "mean_Å": 2.87}}, "charge_e": -0.12, "volume_Å³": 17.4, "moment_μB": 0.0}, "jump_Å": 3.13, "neighbours_left_behind": 5, "other_atoms_that_moved_over_1_Å": [], "band": [[0.0, 0.0], [0.6, 0.18], [1.1, 0.57], [1.9, 0.96], [2.5, 0.47], [3.0, -0.06], [3.1, -0.16]], "other_bands'_tops_eV": ["0.96", "0.96", "1.18", "2.26 (unfinished)"], "moved_with_spin": false, "rise_in_the_cell's_pressure_from_start_to_top_GPa": 0.24}}, {"cell": 1, "solution_energy_eV": {"r²SCAN": 0.53, "PBEsol": 0.8, "RPBE": 0.92}, "barrier_eV": {"r²SCAN": 1.4, "PBEsol": 1.01, "RPBE": 1.1}, "top_over_the_element_eV": {"r²SCAN": 1.93, "PBEsol": 1.81, "RPBE": 2.02}, "end_over_start_eV": {"r²SCAN": 0.71, "PBEsol": 0.34, "RPBE": 0.45}, "log10_of_the_hop's_rate_per_s": {"100 °C": {"r²SCAN": -6.0, "PBEsol": -0.7, "RPBE": -2.0, "spread": 5.3}, "400 °C": {"r²SCAN": 2.7, "PBEsol": 5.6, "RPBE": 4.9, "spread": 2.9}}, "host_settled_in_another_run_by_eV": {"r²SCAN": 0.54}, "in_r²SCAN": {"start's_distance_from_the_void_Å": 0.8, "at_the_start": {"neighbours": {"N": {"count": 2, "shortest_Å": 2.37, "mean_Å": 2.42}, "Si": {"count": 2, "shortest_Å": 2.29, "mean_Å": 2.51}, "Ti": {"count": 4, "shortest_Å": 2.69, "mean_Å": 2.87}}, "charge_e": -0.71, "volume_Å³": 21.1, "moment_μB": 0.0, "cell's_moment_μB": 0.9, "atoms_near": "Si 1.96 0.66 0.98; N 0.54 0.83 -2.15; N -1.30 2.09 -0.05; Ti -1.95 1.03 1.55; Si 2.00 0.01 -1.86; Ti 0.29 -0.85 2.65; Ti 1.21 -2.72 -0.14; N 2.96 0.28 -0.38; Ti -0.14 2.64 -1.47; N -0.57 -2.76 -1.17; N 0.04 -2.60 1.60; N -0.10 1.17 2.92; N 1.93 -1.71 -1.84; N -2.55 -0.32 -1.87; N 2.36 -0.13 2.41; Ti -1.05 0.48 -3.34; Ti -2.89 1.60 -1.28"}, "host_atoms_displaced_over_1_Å_at_the_start": {"N": 1, "Ti": 2}, "rise_in_the_cell's_pressure_on_insertion_GPa": 0.4, "estimated_change_at_a_relaxed_volume_eV": {"solution_energy": 0.0, "barrier": -0.01}, "at_the_top": {"neighbours": {"N": {"count": 2, "shortest_Å": 2.31, "mean_Å": 2.34}, "Si": {"count": 2, "shortest_Å": 2.47, "mean_Å": 2.59}, "Ti": {"count": 5, "shortest_Å": 2.75, "mean_Å": 2.93}}, "charge_e": -0.4, "volume_Å³": 22.5, "moment_μB": 0.0, "cell's_moment_μB": 0.4}, "moving_most_across_the_top": "N, 2.3 Å from the guest", "at_the_end": {"neighbours": {"N": {"count": 2, "shortest_Å": 2.13, "mean_Å": 2.15}, "Si": {"count": 2, "shortest_Å": 2.54, "mean_Å": 2.72}, "Ti": {"count": 5, "shortest_Å": 2.75, "mean_Å": 2.85}}, "charge_e": -0.17, "volume_Å³": 21.1, "moment_μB": 0.0, "cell's_moment_μB": 0.4}, "jump_Å": 2.08, "neighbours_left_behind": 4, "other_atoms_that_moved_over_1_Å": ["Ti 1.7", "N 1.1"], "band": [[0.0, 0.0], [0.2, 0.16], [0.3, 0.17], [0.8, 0.35], [1.2, 0.62], [1.6, 1.18], [1.7, 0.93], [1.6, 1.01], [1.7, 1.41], [1.9, 0.98], [2.1, 0.73]], "other_bands'_tops_eV": ["2.96 (unfinished)", "3.37 (unfinished)", "3.75 (unfinished)"], "proposed_paths_that_gave_no_band": 1, "moved_with_spin": false, "rise_in_the_cell's_pressure_from_start_to_top_GPa": 0.4}}, {"cell": 2, "solution_energy_eV": {"r²SCAN": -1.21, "PBEsol": -1.52, "RPBE": -0.86}, "barrier_eV": {"r²SCAN": 1.17, "RPBE": 1.03}, "top_over_the_element_eV": {"r²SCAN": -0.04, "PBEsol": -0.61, "RPBE": 0.17}, "end_over_start_eV": {"r²SCAN": 1.01, "PBEsol": 1.11, "RPBE": 0.86}, "log10_of_the_hop's_rate_per_s": {"100 °C": {"r²SCAN": -2.9, "PBEsol": 0.6, "RPBE": -1.0, "spread": 3.5}, "400 °C": {"r²SCAN": 4.4, "PBEsol": 6.3, "RPBE": 5.5, "spread": 1.9}}, "in_r²SCAN": {"start's_distance_from_the_void_Å": 1.3, "at_the_start": {"neighbours": {"N": {"count": 1, "shortest_Å": 2.19, "mean_Å": 2.19}, "Si": {"count": 2, "shortest_Å": 2.36, "mean_Å": 2.44}, "Ti": {"count": 5, "shortest_Å": 2.81, "mean_Å": 2.92}}, "charge_e": -0.71, "volume_Å³": 21.0, "moment_μB": 0.0, "atoms_near": "N 0.70 -2.07 -0.10; Si 0.88 1.30 -1.76; Si -2.22 0.04 1.17; Ti 2.26 1.56 0.60; Ti -1.40 -2.42 -0.38; N -1.59 -1.09 -2.06; Ti 2.57 -1.44 0.41; N 2.27 -0.02 1.93; Ti -0.22 2.95 0.41; Ti 0.73 0.92 2.78; N 1.54 2.59 -0.84; N -0.56 1.81 -2.61; N -0.16 -0.81 3.30"}, "host_atoms_displaced_over_1_Å_at_the_start": {"N": 2, "Ti": 1}, "rise_in_the_cell's_pressure_on_insertion_GPa": -0.15, "estimated_change_at_a_relaxed_volume_eV": {"solution_energy": 0.0, "barrier": 0.0}, "at_the_top": {"neighbours": {"N": {"count": 1, "shortest_Å": 2.2, "mean_Å": 2.2}, "Si": {"count": 2, "shortest_Å": 2.41, "mean_Å": 2.41}, "Ti": {"count": 3, "shortest_Å": 2.78, "mean_Å": 2.86}}, "charge_e": -0.4, "volume_Å³": 22.8, "moment_μB": 0.0, "atoms_near": "N 0.83 -1.28 -1.58; Si 0.75 -0.52 2.23; Si -1.41 1.72 -0.93; N -0.07 2.57 -0.07; Ti -1.09 -1.88 -1.73; Ti 1.17 -2.61 0.12; Ti 0.51 0.21 -2.89; N -0.96 -3.12 -0.15; N -0.76 2.02 -2.59; N 1.99 1.53 -2.37; Si 0.77 1.70 2.98; Ti -3.52 -0.02 -0.51; Si -1.24 -1.79 2.83; Ti 0.84 3.00 -1.79"}, "moving_most_across_the_top": "the guest", "at_the_end": {"neighbours": {"Si": {"count": 2, "shortest_Å": 2.28, "mean_Å": 2.33}, "Ti": {"count": 4, "shortest_Å": 2.54, "mean_Å": 2.97}}, "charge_e": -0.84, "volume_Å³": 22.9, "moment_μB": 0.0}, "jump_Å": 3.6, "neighbours_left_behind": 6, "other_atoms_that_moved_over_1_Å": ["Si 1.5"], "band": [[0.0, 0.0], [0.2, 0.16], [0.2, 0.29], [0.0, 0.01], [0.1, 0.55], [0.1, 0.33], [0.5, 0.38], [1.6, 1.11], [2.6, 1.15], [3.5, 0.8], [3.6, 1.02]], "band's_warnings": ["neb_end_point"], "other_bands'_tops_eV": ["1.16", "1.51", "1.61 (unfinished)", "1.62 (unfinished)", "1.68 (unfinished)"], "moved_with_spin": false, "rise_in_the_cell's_pressure_from_start_to_top_GPa": -0.14}}, {"cell": 2, "doubts": ["Some of these results are doubtful; see the notes after them."], "solution_energy_eV": {"PBEsol": -1.22, "RPBE": -0.9}, "barrier_eV": {"r²SCAN": 1.41, "PBEsol": 1.34, "RPBE": 1.2}, "top_over_the_element_eV": {"PBEsol": 0.12, "RPBE": 0.3}, "end_over_start_eV": {"r²SCAN": 0.89, "PBEsol": 0.72, "RPBE": 0.73}, "log10_of_the_hop's_rate_per_s": {"100 °C": {"r²SCAN": -6.2, "PBEsol": -5.2, "RPBE": -3.4, "spread": 2.8}, "400 °C": {"r²SCAN": 2.6, "PBEsol": 3.1, "RPBE": 4.1, "spread": 1.5}}, "host_settled_by_eV": {"r²SCAN": 2.38}, "in_r²SCAN": {"start's_distance_from_the_void_Å": 5.7, "at_the_start": {"neighbours": {"N": {"count": 2, "shortest_Å": 2.25, "mean_Å": 2.4}, "Si": {"count": 3, "shortest_Å": 2.26, "mean_Å": 2.52}, "Ti": {"count": 2, "shortest_Å": 2.66, "mean_Å": 2.81}}, "charge_e": -0.55, "volume_Å³": 22.9, "moment_μB": 0.0, "atoms_near": "N 1.06 -1.95 0.34; Si -0.06 2.22 -0.42; Si -1.13 -1.05 -1.90; N -1.72 -0.39 1.84; Ti 1.48 -1.50 -1.62; Si -0.84 0.89 2.57; Ti 1.10 -1.55 2.26; N 0.68 0.17 3.08; N -1.73 2.58 -0.83; N -1.01 2.56 2.13; N 1.61 -0.16 -3.13; N -1.80 -2.92 0.85"}, "host_atoms_displaced_over_1_Å_at_the_start": {"N": 6, "Si": 3, "Ti": 3}, "rise_in_the_cell's_pressure_on_insertion_GPa": 0.33, "estimated_change_at_a_relaxed_volume_eV": {"solution_energy": 0.02, "barrier": 0.03}, "at_the_top": {"neighbours": {"N": {"count": 1, "shortest_Å": 2.18, "mean_Å": 2.18}, "Si": {"count": 4, "shortest_Å": 2.22, "mean_Å": 2.48}, "Ti": {"count": 1, "shortest_Å": 2.79, "mean_Å": 2.79}}, "charge_e": -0.51, "volume_Å³": 20.2, "moment_μB": 0.0, "cell's_moment_μB": 1.2, "atoms_near": "N -1.84 0.76 0.87; Si 1.08 -1.27 -1.47; Si -0.34 -2.34 0.23; Si -1.19 2.29 0.43; Si -0.06 0.43 -2.66; N 0.49 2.70 0.16; Ti -1.35 -0.96 2.24; N 0.34 -0.27 2.76; Si 2.22 2.34 0.50; N 0.87 1.98 -2.53; N 0.44 -2.85 1.73; Si 0.14 3.18 -1.54; Ti -3.54 -0.36 0.10"}, "moving_most_across_the_top": "the guest", "at_the_end": {"neighbours": {"N": {"count": 2, "shortest_Å": 2.19, "mean_Å": 2.2}, "Si": {"count": 3, "shortest_Å": 2.29, "mean_Å": 2.36}, "Ti": {"count": 4, "shortest_Å": 2.65, "mean_Å": 2.87}}, "charge_e": -0.62, "volume_Å³": 18.5, "moment_μB": 0.0}, "jump_Å": 3.78, "neighbours_left_behind": 6, "other_atoms_that_moved_over_1_Å": [], "band": [[0.0, 0.0], [0.4, 0.18], [1.0, 0.61], [1.8, 1.22], [2.4, 1.46], [3.1, 1.19], [3.6, 0.96], [3.8, 0.89]], "other_bands'_tops_eV": ["1.46", "3.59 (unfinished)", "3.94 (unfinished)"], "proposed_paths_that_gave_no_band": 1, "moved_with_spin": false, "rise_in_the_cell's_pressure_from_start_to_top_GPa": 0.94}, "notes_on_the_results": {"doubts": ["The host settled by 2.4 eV around this guest, so its cell is no longer quite the one that other guests met."]}}, {"cell": 3, "doubts": ["Some of these results are doubtful; see the notes after them."], "solution_energy_eV": {"r²SCAN": -0.3, "RPBE": 0.0}, "barrier_eV": {"r²SCAN": 1.66, "PBEsol": 1.42, "RPBE": 1.44}, "top_over_the_element_eV": {"r²SCAN": 1.36, "PBEsol": 1.16, "RPBE": 1.44}, "end_over_start_eV": {"r²SCAN": 1.34, "PBEsol": 0.89, "RPBE": 1.15}, "log10_of_the_hop's_rate_per_s": {"100 °C": {"r²SCAN": -9.5, "PBEsol": -6.3, "RPBE": -6.6, "spread": 3.2}, "400 °C": {"r²SCAN": 0.7, "PBEsol": 2.5, "RPBE": 2.4, "spread": 1.8}}, "in_r²SCAN": {"start's_distance_from_the_void_Å": 1.4, "at_the_start": {"neighbours": {"N": {"count": 1, "shortest_Å": 2.38, "mean_Å": 2.38}, "Ti": {"count": 7, "shortest_Å": 2.53, "mean_Å": 2.83}}, "charge_e": -0.97, "volume_Å³": 23.7, "moment_μB": 0.0, "atoms_near": "N -1.09 -0.62 2.02; Ti 1.08 2.10 0.91; Ti -0.82 -1.01 -2.27; Ti 2.47 0.34 -1.07; N -1.03 -2.43 -0.78; Ti -1.19 -2.33 1.16; Ti 0.97 -2.70 -0.60; N 1.61 0.28 2.54; Ti -0.12 2.11 -2.17; Ti 2.28 -1.36 1.61; N -0.93 2.32 1.88; Si -1.24 0.90 2.78; N 0.66 -2.67 1.61; N 1.01 -1.76 -2.49; N 2.87 -1.97 -0.36; N 1.88 1.76 -2.41; N 3.05 1.80 0.27"}, "host_atoms_displaced_over_1_Å_at_the_start": {"N": 1}, "rise_in_the_cell's_pressure_on_insertion_GPa": 0.67, "estimated_change_at_a_relaxed_volume_eV": {"solution_energy": -0.01, "barrier": -0.02}, "at_the_top": {"neighbours": {"N": {"count": 1, "shortest_Å": 2.36, "mean_Å": 2.36}, "Ti": {"count": 7, "shortest_Å": 2.54, "mean_Å": 2.82}}, "charge_e": -1.02, "volume_Å³": 24.1, "moment_μB": 0.0, "atoms_near": "N -1.06 -0.65 2.01; Ti 1.05 2.12 0.92; Ti -0.81 -0.99 -2.24; Ti 2.54 0.28 -1.00; N -1.00 -2.44 -0.76; Ti -1.17 -2.35 1.17; Ti 0.99 -2.70 -0.60; Ti 0.01 2.08 -2.09; N 1.55 0.24 2.59; N -0.89 2.32 1.88; Si -1.20 0.87 2.76; Ti 2.30 -1.39 1.64; N 1.02 -1.72 -2.49; N 0.67 -2.70 1.62; N 1.86 1.75 -2.36; N 2.88 -1.96 -0.35; N 3.03 1.79 0.31"}, "moving_most_across_the_top": "N, 5.5 Å from the guest", "at_the_end": {"neighbours": {"N": {"count": 1, "shortest_Å": 2.13, "mean_Å": 2.13}, "Ti": {"count": 8, "shortest_Å": 2.44, "mean_Å": 2.87}}, "charge_e": -1.09, "volume_Å³": 25.5, "moment_μB": 0.0, "cell's_moment_μB": 0.5}, "jump_Å": 2.46, "neighbours_left_behind": 5, "other_atoms_that_moved_over_1_Å": ["N 3.4"], "band": [[0.0, 0.0], [0.0, 0.18], [0.1, 1.34], [0.1, 1.05], [0.0, 1.2], [0.0, 1.63], [0.1, 1.41], [0.1, 1.18], [0.9, 1.2], [1.7, 1.26], [2.5, 1.23]], "band's_warnings": ["neb_end_point"], "other_bands'_tops_eV": ["3.49", "3.63", "3.84", "3.86 (unfinished)"], "moved_with_spin": false, "rise_in_the_cell's_pressure_from_start_to_top_GPa": 0.5}, "notes_on_the_results": {"doubts": ["The motion across the top is chiefly that of other atoms, so the barrier of the hopping atom's own step may differ."]}}, {"cell": 3, "solution_energy_eV": {"r²SCAN": 0.11, "PBEsol": -0.12, "RPBE": 0.28}, "barrier_eV": {"r²SCAN": 1.02, "PBEsol": 0.92, "RPBE": 0.87}, "top_over_the_element_eV": {"r²SCAN": 1.13, "PBEsol": 0.79, "RPBE": 1.15}, "end_over_start_eV": {"r²SCAN": 0.7, "PBEsol": 0.71, "RPBE": 0.59}, "log10_of_the_hop's_rate_per_s": {"100 °C": {"r²SCAN": -0.9, "PBEsol": 0.5, "RPBE": 1.2, "spread": 2.1}, "400 °C": {"r²SCAN": 5.5, "PBEsol": 6.3, "RPBE": 6.7, "spread": 1.2}}, "in_r²SCAN": {"start's_distance_from_the_void_Å": 0.5, "at_the_start": {"neighbours": {"N": {"count": 1, "shortest_Å": 2.34, "mean_Å": 2.34}, "Si": {"count": 2, "shortest_Å": 2.54, "mean_Å": 2.73}, "Ti": {"count": 6, "shortest_Å": 2.62, "mean_Å": 2.84}}, "charge_e": -0.77, "volume_Å³": 20.4, "moment_μB": 0.0, "atoms_near": "N 0.25 2.23 0.67; Si 1.24 0.40 -2.18; Ti -2.45 -0.45 0.79; N 2.42 -0.39 0.92; Ti 1.90 -1.69 -0.70; Ti 2.19 1.44 0.52; Ti -0.23 -2.50 1.46; Ti -1.04 -2.15 -1.65; N 0.54 -1.22 -2.59; Si -1.41 2.23 1.25; N -2.51 -1.06 -1.09; N -2.50 1.83 -0.08; N 0.46 1.96 -2.45; N -1.97 0.91 2.37; Ti -2.50 0.76 -1.97; N 0.42 -1.37 2.96; Ti -0.44 0.30 3.44"}, "host_atoms_displaced_over_1_Å_at_the_start": {}, "rise_in_the_cell's_pressure_on_insertion_GPa": 0.06, "estimated_change_at_a_relaxed_volume_eV": {"solution_energy": 0.0, "barrier": -0.01}, "at_the_top": {"neighbours": {"N": {"count": 3, "shortest_Å": 2.19, "mean_Å": 2.29}, "Si": {"count": 2, "shortest_Å": 2.39, "mean_Å": 2.57}, "Ti": {"count": 6, "shortest_Å": 2.51, "mean_Å": 2.97}}, "charge_e": null, "moment_μB": 0.0, "atoms_near": "N 0.62 1.21 1.71; N 0.90 0.66 -1.96; Si 1.73 -0.81 -1.44; N -2.13 0.76 0.88; Ti -2.18 -0.37 -1.18; Si -1.06 1.19 2.25; Ti 2.50 0.38 1.42; Ti 0.96 2.73 0.28; Ti -0.47 2.05 -2.17; Ti -2.11 -1.45 1.62; N -2.16 -2.16 -0.18; N 0.95 -2.40 -1.66; Ti -0.71 -3.26 -0.79; N -2.36 1.57 -1.97; Ti 2.14 -2.74 0.24; N 2.72 -1.45 1.77"}, "moving_most_across_the_top": "the guest", "at_the_end": {"neighbours": {"N": {"count": 2, "shortest_Å": 2.07, "mean_Å": 2.08}, "Si": {"count": 1, "shortest_Å": 2.24, "mean_Å": 2.24}, "Ti": {"count": 5, "shortest_Å": 2.57, "mean_Å": 2.85}}, "charge_e": -0.61, "volume_Å³": 20.4, "moment_μB": 0.0}, "jump_Å": 1.88, "neighbours_left_behind": 5, "other_atoms_that_moved_over_1_Å": ["N 1.3"], "band": [[0.0, 0.0], [0.3, 0.15], [0.9, 0.8], [1.4, 1.05], [1.7, 1.04], [1.8, 0.88], [1.9, 0.78]], "other_bands'_tops_eV": ["1.95 (to no well)", "1.43 (unfinished)", "1.91 (unfinished)", "2.32 (unfinished)"], "moved_with_spin": false, "rise_in_the_cell's_pressure_from_start_to_top_GPa": 0.58}}], "run_times": ["a search for paths on the learned potential PET-MAD-S 1.6 (121 atoms): 5,441 s on 16 vCPUs (AMD EPYC).", "r²SCAN relaxations and elastic bands in our DFT code, for a guest in a void, 18 runs (121 atoms): 24 to 116 s each on one H100.", "searches for saddles and their ends with a learned potential, and not DFT, 8 runs (121 atoms): 10 to 112 s each on one shared H100.", "a search for paths on the learned potential PET-MAD-S 1.6, 3 runs (121 atoms): 2,216 to 3,022 s each on 4 vCPUs (AMD EPYC).", "searches for lower electronic states, and single points in r²SCAN, PBEsol and RPBE, in our DFT code, 8 runs (120 to 121 atoms): 37 to 152 s each on one H100.", "r²SCAN relaxation of an element's crystal in our DFT code (1 atoms): 9 s on 8 vCPUs (AMD EPYC).", "PBEsol relaxation of an element's crystal in our DFT code (1 atoms): 9 s on 8 vCPUs (AMD EPYC).", "RPBE relaxation of an element's crystal in our DFT code (1 atoms): 8 s on 8 vCPUs (AMD EPYC).", "searches for lower electronic states, and single points in r²SCAN, PBEsol and RPBE, in our DFT code, 2 runs (120 atoms): 40 to 43 s each on one H200."]}